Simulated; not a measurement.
{"formula": "Er2AlSi2", "space_group": "Immm", "property": "electric field gradients and quadrupole couplings", "method": {"name": "r²SCAN", "program": "our DFT code", "known_error": "In our tests on 74 crystals, 83 quadrupole couplings of various elements lay typically 10% from the measured ones, and within 25% four times in five, though small ones can be far off."}, "notes": ["The gradients are for atoms at rest. Vzz is the tensor's principal value of largest size. A coupling is the size of eQVzz/h, for the isotope's tabulated quadrupole moment Q (Stone, IAEA, INDC(NDS)-0833, 2021).", "In our tests on five metals of lanthanides with 4f in the core, each relaxed in both codes, our DFT code's and VASP's gradients at atoms other than the lanthanide and Pt differed by up to a quarter, and small ones and their asymmetries by more.", "Any hyperfine field from the 4f moments of Er is left out.", "The remaining notes are on the crystal's structure and ground state.", "Er is calculated as trivalent, with its 4f electrons held in the core, so their moment and levels are left out. Its PAW file is pslibrary's, regenerated with an added f projector that was set by agreement with VASP."], "caution": "Some of these results are doubtful; see the notes after them.", "values": {"sites": {"Er": {"Vzz_1e21_V_per_m2": null}, "Al": {"Vzz_1e21_V_per_m2": -1.7, "asymmetry": 0.42, "Vzz_axis": "along c", "isotope": "27Al", "quadrupole_coupling_size_MHz": 6.02, "highest_NQR_line_MHz": 1.75}, "Si": {"Vzz_1e21_V_per_m2": 3.3, "asymmetry": 0.81}}}, "structure": {"cell": {"a": 4.039, "b": 5.658, "c": 8.599}, "sites": [["Er", "4i", 0, 0, 0.2893], ["Al", "2b", 0, 0.5, 0.5], ["Si", "4g", 0, 0.2896, 0]], "relaxed_in": "r²SCAN", "starting_structure": "a measured one from the Crystallography Open Database"}, "ground_state": {"method": "r²SCAN", "program": "our DFT code", "energy_above_hull_meV_per_atom": 0, "magnetic_order_without_4f_moments": "none"}, "notes_on_the_results": {"notes": ["In 10²¹ V/m², Vzz comes out as −3.77 (asymmetry 0.33) at Er. That isn't given as a value, since the 4f electrons are frozen as a round shell, which leaves out their own gradient.", "By Löwdin's projections, Al's p orbital along the axis of Vzz holds 0.93 electrons, and the two across it 0.67 each on average. These counts move charge from anions to cations, so they compare only between sites with like neighbours, and to about 0.03 electron. In our tests such counts followed large changes of a gradient, but not always those of about 10%.", "At Si, a coarser mesh of k-points may change the gradient by up to a quarter, or by 0.04 × 10²¹ V/m² where it is small.", "Where the asymmetry is near 1, Vzz's sign and axis say little."]}, "run_times": {"this_property": ["Our DFT code, r²SCAN single point with electric field gradients (5 atoms, 4,000 k-points): 8 s on 16 vCPUs (AMD EPYC).", "Our DFT code, r²SCAN single point with electric field gradients (5 atoms, 1,944 k-points): 16 s on 4 vCPUs (AMD EPYC).", "Our DFT code, r²SCAN single point (5 atoms, 864 k-points): 11 s on 4 vCPUs (AMD EPYC).", "Together these used 3.9 vCPU-minutes."]}}